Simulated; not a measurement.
{"formula": "KErW2O8", "space_group": "C2/c", "property": "pair of antisites", "of": {"defect": "Er and K on each other's sites", "charge": 0}, "method": {"name": "r²SCAN supercell, relaxed in a fixed cell", "program": "our DFT code", "known_error": "It wasn't checked against measurement; in our tests larger cells changed it by up to 0.52 eV, and may change it by more where the two atoms aren't neighbours or leave their sites."}, "notes": ["Two nearby atoms of unlike elements, from among Er, K and W, were exchanged in a supercell of 96 atoms that repeats every 10.6 Å, and all atoms were relaxed in the fixed cell.", "Only the neutral defect was calculated, though in a crystal with a gap a charged one may cost less.", "The values leave out spin–orbit coupling.", "The remaining notes are on the crystal's structure and ground state.", "Er is calculated as trivalent, with its 4f electrons held in the core, so their moment and levels are left out. Its PAW file is pslibrary's, regenerated with an added f projector that was set by agreement with VASP.", "The gap in r²SCAN is usually too narrow, but the 4f levels that are left out, above all Pr's and Tb's, can really lie inside a wide gap, and make the real one narrower still.", "The ground state's values with spin–orbit coupling are our DFT code's without it, plus the changes that VASP finds in r²SCAN, since our DFT code can't add it with our PAW files that hold 4f electrons in the core."], "structure": {"cell": {"a": 10.614, "b": 10.287, "c": 7.516, "beta": 130.8}, "sites": [["K", "4e", 0, 0.2006, 0.25], ["Er", "4e", 0, 0.7722, 0.25], ["W", "8f", 0.1974, 0.5005, 0.7361], ["O", "8f", 0.0232, 0.391, 0.9692], ["O", "8f", 0.125, 0.0825, 0.6885], ["O", "8f", 0.1918, 0.4236, 0.4443], ["O", "8f", 0.2235, 0.1579, 0.1231]], "relaxed_in": "r²SCAN", "starting_structure": "a calculated one from the Materials Project"}, "values": {"energy_to_exchange_two_nearby_atoms_eV": 3.66}, "ground_state": {"method": "r²SCAN", "program": "our DFT code", "energy_above_hull_meV_per_atom": 0, "magnetic_order_without_4f_moments": "none"}, "notes_on_the_results": {"notes": ["The cheapest pair is Er–K (3.77 Å), whose exchange takes 3.66 eV.", "The mean distance to the atoms that were nearest to each site goes from 2.26 to 2.46 Å with K on Er's site (6 O, which end at 2.38 to 2.54 Å) and from 2.86 to 2.77 Å with Er on K's site (8 O, which end at 2.21 to 3.66 Å). Those atoms are each site's nearest before the swap, and needn't be so afterwards. The distances that shorten by 0.4 Å or more, to under 3.6 Å, are 1 Er–K from 3.77 to 3.32 Å, 1 Er–O from 3.01 to 2.21 Å, 1 Er–O from 3.11 to 2.22 Å, 1 Er–O from 2.77 to 2.28 Å, 1 Er–O from 2.90 to 2.28 Å, 1 Er–W from 3.76 to 3.24 Å and 3 more, which may include new bonds. One Er atom moves by 0.8 Å.", "The crystal's gap in r²SCAN is 4.07 eV, and the swap leaves no level deep in it, and no free electrons or holes. Its filled levels lie up to about 0.1 eV above the valence band.", "A learned potential (PET-OMat) gave DFT its first guesses, and found no other low minimum by pushing the atoms around this pair, leaving aside any in which it goes back. Also relaxed: Er–W (3.92 Å), 0.24 eV higher; Er–W (3.81 Å), 1.02 eV higher. Further pairs were relaxed only with that potential, which puts Er–W (3.54 Å), Er–W (3.94 Å), K–W (3.64 Å) and 2 more higher, though it can misrank them."]}, "run_times": {"this_property": ["The learned potential PET-OMat, relaxations of a supercell with an antisite pair (96 atoms, 8 defect positions): 2.2 min on 16 vCPUs (Intel Xeon).", "Our DFT code, r²SCAN relaxation in a fixed cell, 4 runs (96 atoms, 6 k-points): from 27 s (6 steps) to 71 s (8 steps) on 16 vCPUs, summing to 3.9 min.", "Our DFT code, r²SCAN single point, 7 runs (96 atoms): from 27 s (6 k-points, spin-polarised) to 76 s (16 k-points) on 16 vCPUs, summing to 6.5 min.", "Our DFT code, r²SCAN single point, 2 runs (24 atoms): 17 s (24 k-points) and 27 s (4×4×4 k-mesh) on 4 vCPUs (Intel Xeon).", "Together these used 3.4 vCPU-hours.", "Its runs, timed or not, include those on the perfect crystal."]}}